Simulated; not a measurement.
{"formula": "Y5Ni2Te2", "space_group": "Cmcm", "property": "relaxed structure and formation energy", "method": {"name": "r²SCAN+rVV10", "program": "dft"}, "notes": ["A learned potential took the relaxation's first steps, and DFT finished it. No distortion of lower symmetry was looked for, except any that an order of spins or orbitals brings, so the crystal may be unstable against one.", "The values with spin–orbit coupling rest on a further run, with no atom moved. All the others leave it out.", "The hull is built from a list of measured and predicted phases of these elements, in the same method. Most of those were relaxed by a learned potential and then loosely by DFT, which in a few left the potential's cell as it was.", "In our tests the cohesive energies of 22 transition metals missed by 0.4 eV per atom on average, and a compound carries its elements' errors in proportion.", "The states at the Fermi level are averaged over about 0.1 eV.", "A label such as Y1 counts that element's sites, in the structure's order.", "The relaxed crystal is itself among the listed phases, one from the Materials Project."], "caution": "Some of these results are doubtful; see the notes after them.", "structure": {"cell": {"a": 3.982, "b": 14.984, "c": 14.894}, "sites": [["Y", "4c", 0, 0.1052, 0.25], ["Y", "8f", 0, 0.2412, 0.6279], ["Y", "8f", 0, 0.4602, 0.1234], ["Ni", "4c", 0, 0.3173, 0.25], ["Ni", "4c", 0, 0.9116, 0.25], ["Te", "8f", 0, 0.1157, 0.0402]], "relaxed_in": "r²SCAN+rVV10", "before_relaxation": {"source": "a calculated one from the Materials Project", "space_group": "Cmcm", "cell": {"a": 4.019, "b": 15.122, "c": 15.035}, "sites": [["Y", "4c", 0, 0.105, 0.25], ["Y", "8f", 0, 0.2412, 0.6275], ["Y", "8f", 0, 0.46, 0.1233], ["Ni", "4c", 0, 0.3147, 0.25], ["Ni", "4c", 0, 0.9125, 0.25], ["Te", "8f", 0, 0.1154, 0.0397]]}}, "values": {"formation_energy_eV_per_atom": -0.896, "energy_above_hull_meV_per_atom": 0, "cohesive_energy_eV_per_atom": 4.96, "band_gap_eV": 0.0, "states_at_fermi_level_per_eV_per_atom": 0.81, "unenhanced_sommerfeld_coefficient_mJ_per_K2_per_mol_of_atoms": 1.91, "density_g_per_cm3": 6.11, "volume_Å3_per_atom": 24.69, "magnetic_order": "none", "formation_energy_with_spin_orbit_eV_per_atom": -0.892, "band_gap_with_spin_orbit_eV": 0.0, "states_at_fermi_level_with_spin_orbit_per_eV_per_atom": 0.81, "dimensions_of_bonding": 3, "is_polar": false, "nearest_neighbours_Å": {"Ni–Ni": 2.44, "Y–Ni": 2.84, "Y–Te": 3.13}, "neighbours": {"Y1": "2 Ni at 2.90 and 3.18 Å, 2 Te at 3.13 Å and 8 Y (4 at 3.50 and 4 at 3.54 Å)", "Y2": "3 Ni (2 at 2.84 and 1 at 2.92 Å), 3 Te (1 at 3.13 and 2 at 3.21 Å) and 5 Y (2 at 3.54, 2 at 3.62 and 1 at 3.64 Å)", "Y3": "3 Ni (2 at 2.84 and 1 at 2.85 Å), 4 Te (2 at 3.31 and 2 at 3.35 Å) and 4 Y (2 at 3.50 and 2 at 3.62 Å)", "Ni1": "2 Ni at 2.44 Å (109° apart) and 7 Y (4 at 2.84, 2 at 2.85 and 1 at 3.18 Å)", "Ni2": "2 Ni at 2.44 Å (109° apart) and 7 Y (4 at 2.84, 1 at 2.90 and 2 at 2.92 Å)", "Te": "8 Y at 3.13 to 3.35 Å"}, "lowest_mixture_of_other_formulas": [{"formula": "Y7Ni2Te2", "space_group": "Imm2", "share_of_atoms": 0.407, "formation_energy_eV_per_atom": -0.741, "structure_is_by_analogy": true}, {"formula": "Y6NiTe5", "space_group": "C2/m", "share_of_atoms": 0.356, "formation_energy_eV_per_atom": -1.422, "structure_is_by_analogy": true}, {"formula": "YNi", "space_group": "Pnma", "share_of_atoms": 0.237, "formation_energy_eV_per_atom": -0.363, "structure_is_from": "the Materials Project"}], "energy_above_that_mixture_meV_per_atom": -2}, "notes_on_the_results": {"notes": ["Through its 2 Te, Y1 shares corners with 14 Y (Y–Te–Y 66 to 146°). Through its 3 Te, Y2 shares edges with 4 Y, and corners with 13 Y (Y–Te–Y 68 to 153°). Through its 4 Te, Y3 shares a face with 1 Y, edges with 6 Y, and corners with 12 Y (Y–Te–Y 66 to 153°). That count leaves out Ni.", "The formation energy is relative to hcp Y (ferromagnetic in r²SCAN+rVV10, unlike the real metal; the moments lower that metal by about 40 meV per Y atom), ferromagnetic fcc Ni and trigonal Te.", "Another structure of this formula, one from the Materials Project in space group Pnma, lies 1 meV per atom above the crystal, which counts as a tie, and its volume is about 3% larger.", "No lower state came from starting with parallel or opposed spins. The first, coarse run had moments, which died in the relaxation."], "on_the_method": {"known_error": "On compounds with a large volume per atom in our tests, it missed measured formation enthalpies by 0.06 eV per atom and volumes by 1.7% on average. Its competing phases and elements may have used any of our builds. Put on one zero, their energies agreed within 0.13 meV per atom in nine of ten, but about one magnetic run in fifty ended in another state."}}, "run_times": {"relaxation_and_ground_state": ["The learned potential PET-OMat, first guess at the structure, which DFT may not use (18 atoms): 9 s on 4 vCPUs (Intel Xeon).", "r²SCAN+rVV10 single point (18 atoms, 24 k-points, spin-polarised): 99 s on 4 vCPUs (Intel Xeon).", "r²SCAN+rVV10 single point, 12 runs (18 atoms): from 9 s (80 k-points, light settings) to 37 s (80 k-points, spin-polarised, light settings) on 16 vCPUs (AMD EPYC), summing to 4.3 min.", "r²SCAN+rVV10 relaxation, 2 runs (18 atoms, 96 k-points, spin-polarised, 6 steps): 55 to 84 s each on 16 vCPUs (AMD EPYC).", "r²SCAN+rVV10 single point with band energies (18 atoms, 96 k-points, bands at 130 k-points): 23 s on 16 vCPUs (AMD EPYC).", "r²SCAN+rVV10 single point with density of states (18 atoms, 40 k-points, 320-point k-mesh for the density of states): 21 s on 16 vCPUs (AMD EPYC).", "r²SCAN+rVV10+SOC single point with density of states (18 atoms, 40 k-points, 320-point k-mesh for the density of states): 72 s on 16 vCPUs (AMD EPYC).", "Together these used 2.4 vCPU-hours."]}}